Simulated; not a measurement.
{"formula": "CsLiFe2I8", "space_group": "P-3", "property": "effective masses", "method": {"name": "r²SCAN+U+rVV10 without spin–orbit coupling or phonons, as the bare bands' conductivity masses, averaged over each edge's carriers at 300 K", "program": "The DFT code and BoltzTraP2 26.3.1"}, "notes": ["A carrier's mass is the harmonic mean over directions.", "The distance to the next band is the least at one k-point, among the states within 0.1 eV of the edge.", "The masses are averaged over magnetic domains.", "Spin–orbit coupling on its heavy atoms can change the masses markedly.", "The moments are held in their order, which a real crystal may have lost at 300 K. Another order, even of nearly the same energy, can halve or double a heavy mass.", "These masses can depend strongly on the U, and with the same U two codes differed by a quarter in one of our tests. Real carriers in such a crystal may hop as small polarons, which are left out.", "The remaining notes are on the crystal's structure and ground state.", "In our tests on five chlorides and bromides, the gap in r²SCAN with a U was up to 1.5 eV too narrow.", "With spin–orbit coupling a gap in r²SCAN+U+rVV10 is usually too narrow, so it needn't be nearer the real one than the gap without.", "r²SCAN+U+rVV10 can choose the wrong magnetic order, or give one to a crystal that really has none."], "caution": "Some of these results are doubtful; see the notes after them.", "values": {"electron_mass_mₑ": 11, "electron_masses_by_direction_mₑ": {"in the ab plane": 8.7, "along c": 30}, "electron_density_of_states_mass_mₑ": 11, "effective_density_of_conduction_states_at_300_K_per_cm3": 8.9e+20, "distance_to_the_next_conduction_band_of_its_spin_eV": 0.0, "hole_mass_mₑ": 3.2, "hole_masses_by_direction_mₑ": {"in the ab plane": 3.4, "along c": 2.8}, "hole_density_of_states_mass_mₑ": 3.9, "effective_density_of_valence_states_at_300_K_per_cm3": 1.9e+20, "distance_to_the_next_valence_band_of_its_spin_eV": 0.0}, "structure": {"cell": {"a": 7.228, "c": 10.267}, "sites": [["Cs", "1a", 0, 0, 0], ["Li", "1b", 0, 0, 0.5], ["Fe", "2d", "1/3", "2/3", 0.2529], ["I", "2d", "1/3", "2/3", 0.0043], ["I", "6g", -0.0048, 0.3288, 0.3286]], "relaxed_in": "r²SCAN+U+rVV10 (U = 2.5 eV on Fe)", "starting_structure": "a calculated one from the Alexandria database"}, "ground_state": {"method": "r²SCAN+U+rVV10", "program": "dft", "energy_above_hull_meV_per_atom": 42, "magnetic_order": "antiferromagnetic"}, "notes_on_the_results": {"notes": ["The magnetic cell is twice as large as the crystal's primitive cell. That folds the bands, so the next band can be the same one, brought from another wavevector.", "The remaining notes are on the crystal's structure and ground state.", "The ground state's band edges weren't searched for again with spin–orbit coupling, so its gap with that may be too wide."], "on_the_method": {"known_error": "We have no test on magnets or on bands as narrow as its electrons' and holes', whose masses depend strongly on the functional and the U, and whose real carriers often hop as small polarons."}}, "run_times": {"this_property": ["r²SCAN+U+rVV10 single point with band energies, 5 runs (24 atoms, 72 k-points, spin-polarised): from 2.8 min (bands at 268 k-points) to 5.3 min (bands at 249 k-points) on 16 vCPUs, summing to 18 min.", "BoltzTraP2, band interpolation and Boltzmann transport (24 atoms, 40 bands, 512 irreducible k-points): 8 s on 4 vCPUs (Intel Xeon).", "Together these used 4.9 vCPU-hours."]}}